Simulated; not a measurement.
{"film": "amorphous In–Ga–Zn oxide (In:Ga:Zn = 2:1:3)", "defect": "a proton", "series": "Protons in whole cells of amorphous In–Ga–Zn oxides, from film to film", "method": "Plane-wave PAW DFT in our DFT code, at the one k-point (¼, ¼, ¼) and at the film's own fixed lattice. r²SCAN found the structures, with the middle of a smooth cutoff at 330 eV in the searches and then at 540 eV. HSE06, DD-PBE0 and HISS are single points at those structures, at 510 eV. DD-PBE0 has 1/ε∞ = 0.26 of exact exchange, by the film's calculated ε∞, and HISS is a double range-separated hybrid. An even number of electrons was relaxed without spin, and then tested for a lower magnetic state in r²SCAN, but not in the hybrids. \"HSE06, relaxed\" has each structure converged again in HSE06. The search alone was at the k-point (½, ½, ½). A site is named by the metals about its O in the perfect film. The proton was relaxed from three starts on every O, and from more on the lower ones, with no anneal of the film. The hydride was relaxed in holes throughout the cell, and again about the lowest. A minimum or a hop wasn't kept if its atoms that move over 0.5 Å are 20 or more, and form a chain across the cell, and so join their own images. A glass can relax for good when it's disturbed. So at low or limiting minima the defect was undone and the film relaxed, and any gain of over 0.05 eV was added back there, and at each minimum that is nearer to that film than to the first. That test can miss a gain, so a low site may still owe some of its depth to one. It can also find a gain that a form hadn't taken, which puts that form too high. At −1, H was also searched throughout the cell as a hydroxyl beside two electrons that metals trap, mostly by drawing two metals together as the O between them made way. That search was at (¼, ¼, ¼), and passed over any form whose undoing left the glass itself lower. Each such form has its own correction for images. It had no hops, so how fast it arises is unknown. Hops between those minima were then tried in rounds, the likeliest to carry the flow first, by nudged elastic bands or from guessed saddles, and each saddle was converged and relaxed down both sides. It gets the lesser of their gains, and lies no lower than either. A converged elastic band also joins its own ends, at its top, and a low one that failed to was run longer, with twice the images. A band can step over a narrow saddle or a gain, or pass through a minimum or a hop that spans the cell, and so may join its ends too low. The search paired only minima whose O lie within 3.5 Å in the perfect film, and tried at most two hops between two O. But the film can shift two O together, so a last stage also allowed pairs whose O lie further apart, and any hop that was guessed to be low. It tried those that were likely to lower the way across, in up to six rounds. The long-range barrier is the top of the lowest way that was found from a site to its own periodic image, over the cell's lowest site, without the zero-point energy. The diffusivity D is that of one defect in equilibrium on the whole periodic network, as the mean of three axes. The search aims at the lowest way in any direction, so D is often that of one channel, which repeats from cell to cell. Rates are from harmonic transition-state theory with quantum modes and no thermal expansion, times Skodje and Truhlar's tunnelling factor for a parabolic barrier. A prefactor is one saddle's rate divided by exp(−barrier/kT), so it includes the zero-point energy, which the barrier leaves out. Every method's rate has r²SCAN's prefactor, in which any other mode within 15 cm⁻¹ of zero counts as 15. The modes are the whole cell's, at the search's settings. A site's share of the time includes its vibrations' free energy, and a rate from the lowest site counts only for that site's share. Only the sites and saddles that matter most were converged at 540 eV, and have their own hybrids and modes. The rest keep the search's energies, moved as those moved on average, though a hybrid can reorder them by a few tenths of an eV. A linear fit of ours, of the hybrids' energies to interatomic distances, then picked any further minima of charge +1 that a hybrid might put under the lowest, and up to three of those were converged too. One was passed over if it lay in another relaxed film, or if its own or a neighbour's undoing showed a gain in r²SCAN, or by that fit one of over half its depth in a hybrid. No value is the fit's. It also picked saddles to converge, where their assumed heights made a hybrid's way across seem too low or too high. A step's free energy is never taken as lower than that of either end. Where unconverged minima more than halved D in that way, the weightiest were converged too. A missed hop would make D too low, and a missed deeper site too high. A real film also has rarer and deeper sites than one cell, and other defects that trap, so fewer defects should move more slowly there. A formation energy has the Fermi level at the same method's conduction edge, with the atoms at rest, counts O from ½O₂ and H from ½H₂, and has Kumagai and Oba's correction for a charge's images, as the mean over the cell's converged structures at that charge. The level is the Fermi level at which the lowest forms that were found at the two charges tie, wherever they lie in the cell. It's counted from that edge, so one in the gap is negative. D at the edge is for the Fermi level at the conduction edge, if the proton freely becomes the cell's lowest hydride or, where that was searched, its lowest hydroxyl beside two trapped electrons, which are assumed not to move. It counts H's own three modes in each. A hydride can in fact hop, which may raise it by several decades where the (+1/−1) level is in the gap, while a lower form at −1 would lower it. In, Ga and Zn count as bonded to O within 2.65, 2.35 and 2.5 Å, and to H within 2.45, 2.2 and 2.25. A bond to O is broken or made if it passes that by 0.15 Å on both sides.", "film's_making": "The film is modelled by 7 cubic, periodic and stoichiometric cells of 162 atoms, with no surface and no hydrogen of their own. A learned potential cooled each from a melt, at 10 K/ps from 1,900 to 700 K, at no pressure. 3 more of this film's cells were dropped for beginning to crystallise. r²SCAN relaxed the cells to zero pressure, though a cube keeps a shear stress of about 1 GPa, and aged them: it put a vacancy (neutral, and +2) or a proton at each O, or a hydride beside each metal atom, relaxed, undid that and relaxed again, and kept any form that was over 0.04 eV lower with no O–O or metal–metal bond. A wider search can still find lower ones. A sputtered or ALD film isn't made so, and its structure may differ.", "known_errors": "In six cells of different compositions, r²SCAN's search went on with more starts at every O and about 70% more hops, but within its limits on which minima it pairs. That moved the barrier by at most 0.04 eV (3%), and D at 300 °C by at most 0.4 of a decade. An anneal by a learned potential, of 32 ps at up to 900 K, then led to a deeper site in two, by 0.12 and 0.18 eV (9 and 15% of the barrier, and about a decade in D), or in all six, by up to 0.5, if changes that span the cell count. In 14 cells the lowest site and the two weightiest saddles were converged again in a cell eight times as large, in r²SCAN at the lower cutoff and with no new search. The heights of 27 saddles moved by 0.12 eV (root mean square; 9% of the mean barrier), and by up to 0.3, while 1 didn't converge. None of those cells was of lowered density. Some of a site's depth in a hybrid may be a gain of the film's that r²SCAN lacks. The remaining tests were of single hops in such films. At the full cutoff and with opposite finite differences, 12 hops' r²SCAN prefactors moved by 0.08 of a decade (root mean square; 20%), but the harmonic approximation itself wasn't tested. At the same structures, 31 r²SCAN barriers differed in VASP by 0.05 eV (root mean square; 6%). Against the RPA at the same structures, 36 barriers of defects with H were on average 12% lower in r²SCAN, and 7 to 8% in HSE06 and DD-PBE0, while HISS's scattered by 12%. For 24 of bare vacancies, the root mean square difference was 5% in HSE06 and DD-PBE0, 10% in r²SCAN and 14% in HISS.", "lab_check": "For H⁺ in crystalline In₂O₃, HSE06's diffusivity at 450 °C was 6 times the measured one, within our bar of 30 times, but its activation energy was 44% (0.21 eV) too high, which misses our bar of 25%. In amorphous InGaZnO₄, HSE06's diffusivity (a geometric mean of eight cells) was off from four measured ones by a factor of 12 (from the logarithms' root mean square), within the bar of 30, being about 12 times too low at 100 °C and 19 times too high at 400. Its activation energy was 54% (0.44 eV) over the slope through those four, which misses the bar of 25%, and the other methods' were 46 to 68% over. The search was widened after the first comparison, in which HSE06 had a factor of 14 and 61%. The four are from one study, by way of a later paper's figure, of films rich in H whose ratio we took to be 1:1:1, and don't lie on one line: deuterium's slope up to 200 °C is 0.89 eV, and H's from 300 °C is 1.29. In crystalline ZnO, where we set no bar as measured slopes disagree, HSE06's diffusivity at 300 °C was about 85 times two measured ones, which traps may lower. Models of films' anneals and transistors' drift that were built on like calculations have missed their tests against measurements.", "cell": {"name": "cell 2", "atoms": "In24 Ga12 Zn36 O90", "side_Å": 12.63, "film's_density_g/cm³": 6.06, "defects_per_cm³": "5e+20"}, "search": "408 relaxations and 457 tried hops (7 of them in the last stage) gave 363 minima and 300 saddles that were kept. Of those, 5 sites and 10 tops were converged at 540 eV and kept, which in r²SCAN at 300 °C have 95% of the defect's time and 42% of the resistance. The main ones are given.", "lowest_sites": [{"site": "O 77 (In3Zn)", "hydrogen": [{"nearest_O_Å": 0.979, "next_O_Å": 1.98, "between_those_O_Å": 2.78, "nearest_O's_metals": "Zn at 2.08 Å (5 O), In at 2.20 Å (5 O), In at 2.28 Å (6 O)", "Bader_charge_e": 0.62}], "film's_change": {"furthest_move": "Ga by 1.03 Å", "move_over_0.5_Å": "1 Ga, 4 O, 2 In and 1 Zn", "bonds_broken": "2 In–O, 1 Ga–O and 3 Zn–O", "bonds_made": "2 In–O, 1 Ga–O and 3 Zn–O"}, "over_the_lowest_eV": {"r²SCAN": 0.0, "HSE06": 0.0, "DD-PBE0": 0.0, "HISS": 0.0, "HSE06, relaxed": 0.0}, "share_of_the_defect's_time_in_r²SCAN": {"100 °C": "96%", "400 °C": "51%"}}, {"site": "O 77 (In3Zn)", "hydrogen": [{"nearest_O_Å": 0.982, "next_O_Å": 1.89, "between_those_O_Å": 2.74, "nearest_O's_metals": "Zn at 2.09 Å (5 O), In at 2.20 Å (5 O), In at 2.27 Å (6 O)", "Bader_charge_e": 0.62}], "film's_change": {"furthest_move": "O by 0.81 Å", "move_over_0.5_Å": "3 O and 2 In", "bonds_broken": "2 In–O and 3 Zn–O", "bonds_made": "2 In–O and 2 Zn–O"}, "over_the_lowest_eV": {"r²SCAN": 0.12, "HSE06": 0.1, "DD-PBE0": 0.1, "HISS": 0.07, "HSE06, relaxed": 0.1}, "share_of_the_defect's_time_in_r²SCAN": {"100 °C": "1%", "400 °C": "4%"}}], "lowest_way_across_in_r²SCAN": {"steps": 28, "sites": "O 114 (In2Ga), O 125 (InZn2), O 117 (In2Ga), O 148 (In2Zn), O 154 (In2Zn2), O 105 (In2GaZn), O 139 (GaZn2), O 74 (InGaZn2), O 77 (In3Zn), O 114 (In2Ga)"}, "limiting_steps": [{"step": "the proton turns on its O", "top": "a saddle", "sites": ["In2GaZn"], "H_moves_Å": 1.99, "film's_change": {"furthest_move": "O by 0.68 Å", "move_over_0.5_Å": "1 O and 1 Zn", "bonds_broken": "1 In–O and 2 Zn–O", "bonds_made": "1 In–O and 2 Zn–O"}, "hydrogen": [{"nearest_O_Å": 0.962, "next_O_Å": 2.12, "between_those_O_Å": 2.91, "nearest_O's_metals": "In at 2.04 Å (5 O), In at 2.11 Å (5 O), Zn at 2.34 Å (5 O)", "Bader_charge_e": 0.57}], "atoms_within_3.5_Å_of_the_moving_H_xyz": "H 0.00 0.00 0.00; O -0.64 -0.62 -0.36; O 1.83 -0.05 1.06; O 0.64 1.48 -1.41; Ga 1.49 1.52 0.22; In 0.65 -2.10 -1.12; In -2.16 -0.70 1.00; O -0.33 1.38 2.51; O 2.38 -0.91 -1.41; Zn -1.91 -0.15 -2.28; O -0.70 -1.41 2.59; Zn 1.60 0.33 -2.67; In 1.08 -0.16 2.97; O -0.73 -1.76 -2.73; O -3.27 -0.06 -0.92; O 1.03 -3.16 0.73", "imaginary_wavenumber_cm⁻¹": 482, "over_the_lowest_site_eV": {"r²SCAN": 1.24, "HSE06": 1.17, "DD-PBE0": 1.16, "HISS": 1.04, "HSE06, relaxed": 1.17}, "prefactor_from_r²SCAN's_lowest_site_THz": {"100 °C": 26.0, "200 °C": 30.0, "300 °C": 33.0, "400 °C": 35.0}, "share_of_the_network's_resistance_in_r²SCAN": {"100 °C": "25%", "400 °C": "14%"}}, {"step": "the proton turns on its O", "top": "a saddle", "sites": ["In2Ga"], "H_moves_Å": 2.55, "film's_change": {"furthest_move": "O by 0.62 Å", "move_over_0.5_Å": "1 O"}, "hydrogen": [{"nearest_O_Å": 0.964, "next_O_Å": 2.04, "between_those_O_Å": 2.65, "nearest_O's_metals": "Ga at 1.83 Å (4 O), In at 2.21 Å (6 O)", "Bader_charge_e": 0.54}], "atoms_within_3.5_Å_of_the_moving_H_xyz": "H 0.00 0.00 0.00; O 0.60 -0.24 0.71; O -1.94 -0.63 0.09; Ga 1.86 1.08 0.69; In -1.06 -1.05 -1.79; In -1.13 -0.37 2.07; O 1.87 1.64 -1.07; O 0.96 -0.96 -2.50; Zn 0.00 2.23 -1.85; O -0.38 -2.97 -0.73; O -1.40 1.00 -2.61; O -1.67 1.73 2.08; O -0.22 -2.33 2.33; O 1.47 2.21 2.03; O -0.63 3.29 -0.48", "imaginary_wavenumber_cm⁻¹": 110, "over_the_lowest_site_eV": {"r²SCAN": 1.24, "HSE06": 1.16, "DD-PBE0": 1.16, "HISS": 1.11, "HSE06, relaxed": 1.16}, "prefactor_from_r²SCAN's_lowest_site_THz": {"100 °C": 11.0, "200 °C": 12.0, "300 °C": 13.0, "400 °C": 13.0}, "share_of_the_network's_resistance_in_r²SCAN": {"100 °C": "16%", "400 °C": "12%"}}, {"step": "the proton turns on its O", "top": "a saddle", "sites": ["In2Zn"], "H_moves_Å": 2.22, "film's_change": {"furthest_move": "O by 1.07 Å", "move_over_0.5_Å": "1 O and 1 Zn", "bonds_broken": "2 In–O and 2 Zn–O", "bonds_made": "1 In–O and 1 Zn–O"}, "hydrogen": [{"nearest_O_Å": 0.964, "next_O_Å": 2.16, "between_those_O_Å": 3.06, "nearest_O's_metals": "Zn at 1.98 Å (5 O), In at 2.06 Å (5 O)", "Bader_charge_e": 0.56}], "atoms_within_3.5_Å_of_the_moving_H_xyz": "H 0.00 0.00 0.00; O -0.77 -0.36 -0.46; O 1.40 1.56 0.51; O -0.22 -0.95 2.00; Zn 0.38 0.87 2.06; Zn -2.04 -0.50 1.06; In -0.45 0.02 -2.46; In 2.53 0.34 -0.61; Zn 0.95 -2.31 1.00; O 2.10 -1.69 -0.57; O 1.35 0.99 -2.52; O -0.62 2.57 1.79; O -0.50 -2.25 -2.34; O -3.07 1.16 0.12; O -0.51 3.00 -1.65", "imaginary_wavenumber_cm⁻¹": 351, "over_the_lowest_site_eV": {"r²SCAN": 1.21, "HSE06": 1.23, "DD-PBE0": 1.23, "HISS": 1.22, "HSE06, relaxed": 1.23}, "prefactor_from_r²SCAN's_lowest_site_THz": {"100 °C": 520.0, "200 °C": 500.0, "300 °C": 490.0, "400 °C": 490.0}, "share_of_the_network's_resistance_in_r²SCAN": {"100 °C": "3%", "400 °C": "5%"}, "sets_the_barrier_in": ["HSE06", "DD-PBE0", "HISS"]}, {"step": "the proton moves to another O", "top": "a saddle", "sites": ["In3Zn", "In2Ga"], "H_moves_Å": 1.58, "film's_change": {"furthest_move": "O by 0.65 Å", "move_over_0.5_Å": "1 O and 2 In", "bonds_broken": "1 In–O and 1 Zn–O", "bonds_made": "2 In–O"}, "hydrogen": [{"nearest_O_Å": 1.197, "next_O_Å": 1.28, "between_those_O_Å": 2.45, "nearest_O's_metals": "Ga at 1.83 Å (4 O), In at 2.18 Å (6 O), In at 2.56 Å (6 O)", "Bader_charge_e": 0.61}], "atoms_within_3.5_Å_of_the_moving_H_xyz": "H 0.00 0.00 0.00; O 0.14 1.13 0.38; O -0.35 -1.01 -0.71; In -1.19 0.78 -1.78; O -2.34 0.38 0.13; O -0.44 -0.88 2.26; Zn 1.34 -1.18 -1.73; In -1.36 1.12 1.95; Ga 1.44 2.40 0.56; O 0.78 0.82 -2.63; In 0.92 -2.19 1.59; O 2.26 -1.78 0.14; In -2.28 -1.91 -0.27; Ga 3.35 -0.25 0.60; O 3.16 0.02 -1.34", "imaginary_wavenumber_cm⁻¹": 1062, "over_the_lowest_site_eV": {"r²SCAN": 1.24, "HSE06": 1.26, "DD-PBE0": 1.27, "HISS": 1.38, "HSE06, relaxed": 1.25}, "prefactor_from_r²SCAN's_lowest_site_THz": {"100 °C": 4800.0, "200 °C": 1500.0, "300 °C": 790.0, "400 °C": 510.0}, "share_of_the_network's_resistance_in_r²SCAN": {"100 °C": "0%", "400 °C": "0%"}, "sets_the_barrier_in": ["r²SCAN"]}, {"step": "the proton moves to another O", "top": "a saddle", "sites": ["InZn2", "In2Zn2"], "H_moves_Å": 2.22, "film's_change": {"furthest_move": "In by 0.83 Å", "move_over_0.5_Å": "1 In and 1 O", "bonds_broken": "1 In–O"}, "hydrogen": [{"nearest_O_Å": 1.234, "next_O_Å": 1.26, "between_those_O_Å": 2.43, "nearest_O's_metals": "Zn at 2.01 Å (4 O), In at 2.21 Å (6 O), Zn at 2.23 Å (4 O)", "Bader_charge_e": 0.6}], "atoms_within_3.5_Å_of_the_moving_H_xyz": "H 0.00 0.00 0.00; O 0.09 -0.94 -0.79; O 0.44 0.91 0.75; Zn 1.90 0.27 -0.28; Zn -0.64 1.04 2.32; Zn 0.65 -0.43 -2.66; O -2.31 1.16 -1.28; In 0.66 -2.90 0.07; O 2.25 0.86 -2.05; In -2.72 -0.85 -1.43; O 1.72 -2.26 1.87", "imaginary_wavenumber_cm⁻¹": 1221, "over_the_lowest_site_eV": {"r²SCAN": 1.26, "HSE06": 1.23, "DD-PBE0": 1.24, "HISS": 1.25, "HSE06, relaxed": 1.22}, "prefactor_from_r²SCAN's_lowest_site_THz": {"100 °C": 12000.0, "200 °C": 3700.0, "300 °C": 1900.0, "400 °C": 1200.0}, "share_of_the_network's_resistance_in_r²SCAN": {"100 °C": "0%", "400 °C": "0%"}, "sets_the_barrier_in": ["HSE06, relaxed"]}], "long-range_barrier_eV": {"r²SCAN": 1.24, "HSE06": 1.23, "DD-PBE0": 1.23, "HISS": 1.22, "HSE06, relaxed": 1.22}, "its_range_across_methods": {"eV": 0.02, "percent_of_their_mean": 2}, "that_barrier_plus_the_lowest_site's_formation_energy_eV": {"r²SCAN": -0.23, "HSE06": -0.06, "DD-PBE0": 0.28, "HISS": 0.29, "HSE06, relaxed": -0.03}, "level_(+1/−1)_between_the_lowest_forms,_with_H⁻_alone_at_−1,_from_the_conduction_edge_eV": {"r²SCAN": 1.1, "HSE06": 0.98, "DD-PBE0": 0.64, "HISS": 0.63, "HSE06, relaxed": 0.94}, "that_level_with_the_lower_of_H⁻_and_a_hydroxyl_beside_two_trapped_electrons_eV": {"r²SCAN": 0.82, "HSE06": 0.68, "DD-PBE0": 0.34, "HISS": 0.44, "HSE06, relaxed": 0.64}, "methods_agree_on_that_one's_sign": true, "diffusivity": {"100 °C": {"log10_of_D_in_cm²/s": {"r²SCAN": -17.2, "HSE06": -16.5, "DD-PBE0": -16.6, "HISS": -16.3, "HSE06, relaxed": -16.5}, "range_in_decades": 0.8, "log10_of_D_at_the_edge": "the same", "proton's_over_deuteron's_in_r²SCAN": 1.4}, "200 °C": {"log10_of_D_in_cm²/s": {"r²SCAN": -13.7, "HSE06": -13.2, "DD-PBE0": -13.3, "HISS": -13.0, "HSE06, relaxed": -13.2}, "range_in_decades": 0.6, "log10_of_D_at_the_edge": "the same", "proton's_over_deuteron's_in_r²SCAN": 1.4}, "300 °C": {"log10_of_D_in_cm²/s": {"r²SCAN": -11.5, "HSE06": -11.1, "DD-PBE0": -11.2, "HISS": -10.9, "HSE06, relaxed": -11.1}, "range_in_decades": 0.5, "log10_of_D_at_the_edge": "the same", "proton's_over_deuteron's_in_r²SCAN": 1.4}, "400 °C": {"log10_of_D_in_cm²/s": {"r²SCAN": -10.0, "HSE06": -9.7, "DD-PBE0": -9.7, "HISS": -9.5, "HSE06, relaxed": -9.7}, "range_in_decades": 0.4, "log10_of_D_at_the_edge": "the same", "proton's_over_deuteron's_in_r²SCAN": 1.4}}, "Arrhenius_fit_of_D": {"activation_energy_eV": {"r²SCAN": 1.21, "HSE06": 1.14, "DD-PBE0": 1.14, "HISS": 1.14, "HSE06, relaxed": 1.13}, "log10_of_D0_in_cm²/s": {"r²SCAN": -0.9, "HSE06": -1.2, "DD-PBE0": -1.2, "HISS": -1.0, "HSE06, relaxed": -1.2}}, "notes": ["The defect was undone at 57 minima of charge +1, and the film gained under 0.05 eV at each.", "The last stage ended with some hops still worth trying."], "run_times": ["rough r²SCAN relaxations of a search, in our DFT code, 63 runs (162 atoms): 37 to 241 s each on 4 vCPUs (AMD EPYC, Intel Xeon).", "rough r²SCAN searches for saddles, from guesses or nudged elastic bands, with their descents, in our DFT code, 180 runs (163 atoms): 193 to 3,838 s each on 4 vCPUs (AMD EPYC, Intel Xeon).", "rough r²SCAN nudged elastic bands with twice the images, and their saddles and descents, in our DFT code, 2 runs (163 atoms): 1,225 to 1,899 s each on 8 vCPUs (Intel Xeon).", "rough r²SCAN searches for saddles, from guesses or nudged elastic bands, with their descents, in our DFT code, 7 runs (163 atoms): 252 to 1,595 s each on 8 vCPUs (AMD EPYC, Intel Xeon).", "r²SCAN relaxation and single point, in our DFT code, 5 runs (163 atoms): 160 to 712 s each on 8 vCPUs (AMD EPYC, Intel Xeon).", "single points in HSE06, DD-PBE0, HISS, with the search for lower states, in our DFT code, 15 runs (163 atoms): 39 to 59 s each on one H100.", "HSE06 relaxation and single point, in our DFT code, 5 runs (163 atoms): 22 to 27 s each on one H100.", "the whole cell's rough r²SCAN force constants, by finite differences, in our DFT code, 15 runs (163 atoms): 129 to 166 s each on one H100.", "r²SCAN saddle search and single point, in our DFT code, 10 runs (163 atoms): 186 to 801 s each on 8 vCPUs (AMD EPYC, Intel Xeon).", "HSE06 saddle search and single point, in our DFT code, 10 runs (163 atoms): 28 to 40 s each on one H100.", "the molecule H₂ in each method, in our DFT code (2 atoms): 46 s on one H200."]}